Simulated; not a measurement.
{"formula": "KCuTe", "space_group": "P6_3/mmc", "property": "phonon spectrum", "method": {"name": "harmonic phonons by finite displacements in r²SCAN+rVV10", "program": "The DFT code for the forces and phonopy 4.13 for the interpolation, with our own scripts for the force constants and sums", "known_error": "In our tests of r²SCAN on insulators without moments, the highest optical frequency at Γ, without any longitudinal shift, was typically 1.3% from the measured one (91 crystals) and the entropy at 298 K 1.2% (62), with nine in ten within about 6 and 4%, but one soft polar mode was 30% too low."}, "notes": ["The force constants are from frozen waves at 8 distinct wavevectors, on a superlattice that is at least 17 Å across.", "The LO–TO splitting is from Born charges and ε∞ found by perturbation theory with r²SCAN.", "The optical frequencies at Γ are without the shift of the longitudinal modes.", "The sums over the modes are given whether or not the crystal survives to each temperature, and leave out anharmonicity and thermal expansion.", "An instability between the calculated wavevectors could be missed, as could a weak one to a uniform strain.", "The Debye temperature is that of a Debye spectrum with the same mean frequency, and can lie far from the usual one, which rests on the sound waves.", "The dispersion's lines are in the reciprocal axes of the conventional cell, and run from Γ up to the wave that doubles the primitive cell. A point with * is interpolated, which is least sure for the lowest branches, and can make a real mode imaginary. At ζ = 0 the longitudinal modes have their shift for that direction.", "The values leave out spin–orbit coupling.", "The remaining notes are on the crystal's structure and ground state.", "r²SCAN+rVV10 puts Cu's and Ag's filled d levels too high, so such a compound's gap is typically 0.6 to 1.1 eV too narrow, and can close.", "With spin–orbit coupling a gap in r²SCAN+rVV10 is usually too narrow, so it needn't be nearer the real one than the gap without."], "structure": {"cell": {"a": 4.424, "c": 9.887}, "sites": [["K", "2a", 0, 0, 0], ["Cu", "2c", "1/3", "2/3", 0.25], ["Te", "2d", "1/3", "2/3", 0.75]], "relaxed_in": "r²SCAN+rVV10", "starting_structure": "a measured one from the Crystallography Open Database"}, "values": {"has_imaginary_modes": false, "highest_frequency_cm-1": 194, "optical_frequencies_at_gamma_cm-1": [45, 45, 65, 91, 95, 97, 97, 106, 106, 140, 159, 183, 183, 183, 183], "highest_longitudinal_frequency_at_gamma_cm-1": 194, "frequencies_at_zone_boundary_cm-1": {"A": [30, 30, 30, 30, 45, 45, 92, 92, 102, 102, 102, 102, 164, 164, 183, 183, 183, 183], "M": [46, 59, 62, 64, 92, 95, 102, 103, 114, 123, 128, 131, 139, 148, 166, 174, 186, 188], "L": [56, 56, 60, 60, 93, 93, 103, 103, 120, 120, 127, 127, 144, 144, 170, 170, 187, 187]}, "dispersion_cm-1": {"(ζ, 0, 0)": {"ζ = 0": [0, 0, 0, 45, 45, 65, 91, 95, 97, 97, 106, 114, 140, 159, 183, 183, 183, 194], "ζ = 1/8*": [20, 26, 49, 50, 62, 62, 91, 95, 98, 104, 106, 115, 138, 151, 183, 184, 185, 193], "ζ = 1/4": [39, 45, 55, 58, 87, 92, 92, 95, 100, 105, 116, 119, 134, 141, 184, 184, 185, 188], "ζ = 3/8*": [47, 55, 58, 62, 93, 95, 102, 103, 106, 120, 126, 126, 130, 142, 176, 179, 185, 187], "ζ = 1/2": [46, 59, 62, 64, 92, 95, 102, 103, 114, 123, 128, 131, 139, 148, 166, 174, 186, 188]}, "(ζ, ζ, 0)": {"ζ = 0": [0, 0, 0, 45, 45, 65, 91, 95, 97, 97, 106, 114, 140, 159, 183, 183, 183, 194], "ζ = 1/6*": [44, 53, 58, 66, 89, 91, 95, 99, 105, 107, 118, 119, 133, 139, 181, 182, 187, 189], "ζ = 1/4": [51, 56, 74, 77, 90, 94, 103, 114, 116, 116, 125, 128, 132, 139, 167, 169, 190, 192], "ζ = 1/3*": [55, 55, 79, 82, 92, 92, 111, 111, 122, 122, 125, 125, 145, 145, 156, 156, 191, 194], "ζ = 1/2": [46, 59, 62, 64, 92, 95, 102, 103, 114, 123, 128, 131, 139, 148, 166, 174, 186, 188]}, "(0, 0, ζ)": {"ζ = 0": [0, 0, 0, 45, 45, 65, 91, 95, 97, 97, 106, 106, 159, 168, 183, 183, 183, 183], "ζ = 1/8*": [8, 8, 12, 44, 44, 64, 91, 94, 98, 98, 106, 106, 159, 168, 183, 183, 183, 183], "ζ = 1/4*": [16, 16, 24, 41, 41, 60, 91, 94, 99, 99, 105, 105, 161, 167, 183, 183, 183, 183], "ζ = 3/8*": [23, 23, 35, 36, 36, 54, 92, 93, 101, 101, 104, 104, 162, 166, 183, 183, 183, 183], "ζ = 1/2": [30, 30, 30, 30, 45, 45, 92, 92, 102, 102, 102, 102, 164, 164, 183, 183, 183, 183]}}, "density_of_states": {"bin_width_cm-1": 10, "percent_of_modes": [0, 0, 1, 1, 4, 9, 5, 3, 1, 13, 11, 9, 9, 6, 4, 1, 3, 4, 13, 3]}, "mean_frequency_cm-1": 115, "mean_frequency_by_element_cm-1": {"K": 116, "Cu": 124, "Te": 105}, "debye_temperature_of_the_mean_frequency_K": 221, "widest_gap_cm-1": 0, "zero_point_energy_meV_per_atom": 21.4, "vibrational_free_energy_meV_per_atom": {"50 K": 20, "100 K": 14, "200 K": -13, "298 K": -51, "600 K": -213, "1000 K": -488}, "vibrational_entropy_J_per_K_mol_atoms": {"50 K": 6.5, "100 K": 17.5, "200 K": 32.7, "298 K": 42.2, "600 K": 59.4, "1000 K": 72.1}, "isochoric_heat_capacity_J_per_K_mol_atoms": {"50 K": 11.6, "100 K": 19.6, "200 K": 23.4, "298 K": 24.2, "600 K": 24.8, "1000 K": 24.9}, "isochoric_specific_heat_at_298_K_J_per_g_K": 0.316, "mean_on_site_force_constant_N_per_m": {"K": 32, "Cu": 67, "Te": 105}, "rms_displacement_along_one_axis_at_298_K_Å": {"K": 0.136, "Cu": 0.121, "Te": 0.11}, "rms_displacement_along_one_axis_at_0_K_Å": {"K": 0.063, "Cu": 0.051, "Te": 0.041}, "rms_displacement_by_axis_at_298_K_Å": {"K": {"c": 0.128, "perpendicular to c": 0.14}, "Cu": {"c": 0.141, "perpendicular to c": 0.11}, "Te": {"c": 0.14, "perpendicular to c": 0.092}}}, "ground_state": {"method": "r²SCAN+rVV10", "program": "dft", "energy_above_hull_meV_per_atom": 2, "magnetic_order": "none"}, "notes_on_the_results": {"notes": ["The zone's boundary is listed only where a wave doubles the cell. The softest mode there has 59% of its kinetic energy on Te, 30% on Cu and 11% on K, and moves the atoms mostly perpendicular to c.", "The spectrum has no gap wider than 6 cm⁻¹."]}, "run_times": {"this_property": ["r²SCAN+rVV10 single point, 7 runs (6 atoms, 192 k-points): 10 to 22 s each on 4 vCPUs (AMD EPYC), summing to 2.3 min.", "r²SCAN+rVV10 single point, 21 runs: from 11 s (12 atoms, 96 k-points) to 32 s (24 atoms, 48 k-points) on 16 vCPUs (AMD EPYC), summing to 7.9 min.", "r²SCAN DFPT permittivity and Born charges with their ground state (6 atoms, 196 k-points, 1,014-point k-mesh for the density and further k-points of its own for the field's response): 56 s on 16 vCPUs (AMD EPYC).", "phonopy, phonon spectrum and thermal properties from given force constants (6 atoms): 2 s on 4 vCPUs (AMD EPYC).", "phonopy, phonon density of states from given force constants (6 atoms): 2 s on 4 vCPUs (AMD EPYC).", "phonopy, phonon dispersion from given force constants (6 atoms): 1 s on 4 vCPUs (AMD EPYC).", "Together these used 2.5 vCPU-hours."]}}